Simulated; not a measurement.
{"formula": "Ir2CuGe", "space_group": "Fm-3m", "property": "relaxed structure and formation energy", "method": {"name": "r²SCAN", "program": "our DFT code", "known_error": "On alloys and other crystals with few anions or none in our tests, it missed measured formation enthalpies by 0.05 eV per atom and volumes by 1.5% on average. Its competing phases and elements may have used any of our builds. Put on one zero, their energies agreed within 0.13 meV per atom in nine of ten, but about one magnetic run in fifty ended in another state."}, "notes": ["A learned potential took the relaxation's first steps, and DFT finished it. No distortion of lower symmetry was looked for, except any that an order of spins or orbitals brings, so the crystal may be unstable against one.", "The values with spin–orbit coupling rest on a further run, with no atom moved. All the others leave it out. In our tests on six compounds, our DFT code and VASP differed by 0.01 eV per atom on average in the coupling's effect on the formation energy.", "The hull is built from a list of measured and predicted phases of these elements, in the same method. Most of those were relaxed by a learned potential and then loosely by DFT, which in a few left the potential's cell as it was.", "In our tests the cohesive energies of 22 transition metals missed by 0.4 eV per atom on average, and a compound carries its elements' errors in proportion.", "The states at the Fermi level are averaged over about 0.1 eV.", "The formation energy is relative to fcc Ir, fcc Cu and diamond Ge.", "Our list of phases has no other structure of this formula, so none was compared."], "structure": {"cell": {"a": 5.974}, "sites": [["Ir", "8c", 0.25, 0.25, 0.25], ["Cu", "4a", 0, 0, 0], ["Ge", "4b", 0.5, 0.5, 0.5]], "relaxed_in": "r²SCAN", "before_relaxation": {"source": "a calculated one from the Alexandria database", "space_group": "Fm-3m", "cell": {"a": 6.038}, "sites": [["Ir", "8c", 0.25, 0.25, 0.25], ["Cu", "4a", 0, 0, 0], ["Ge", "4b", 0.5, 0.5, 0.5]]}}, "values": {"formation_energy_eV_per_atom": -0.091, "energy_above_hull_meV_per_atom": 77, "cohesive_energy_eV_per_atom": 5.6, "band_gap_eV": 0.0, "states_at_fermi_level_per_eV_per_atom": 0.3, "unenhanced_sommerfeld_coefficient_mJ_per_K2_per_mol_of_atoms": 0.7, "density_g_per_cm3": 16.22, "volume_Å3_per_atom": 13.33, "magnetic_order": "none", "formation_energy_with_spin_orbit_eV_per_atom": -0.066, "band_gap_with_spin_orbit_eV": 0.0, "states_at_fermi_level_with_spin_orbit_per_eV_per_atom": 0.34, "dimensions_of_bonding": 3, "is_polar": false, "nearest_neighbours_Å": {"Ir–Cu": 2.59, "Ir–Ge": 2.59}, "neighbours": {"Ir": "4 Ge at 2.59 Å, 4 Cu at 2.59 Å and 6 Ir at 2.99 Å", "Cu": "8 Ir at 2.59 Å and 6 Ge at 2.99 Å", "Ge": "8 Ir at 2.59 Å and 6 Cu at 2.99 Å"}, "lowest_mixture_of_other_formulas": [{"formula": "IrGe", "space_group": "Pnma", "share_of_atoms": 0.5, "formation_energy_eV_per_atom": -0.335, "structure_is_from": "the Materials Project"}, {"formula": "Cu", "share_of_atoms": 0.25}, {"formula": "Ir", "share_of_atoms": 0.25}], "energy_above_that_mixture_meV_per_atom": 77}, "notes_on_the_results": {"notes": ["The relaxed crystal is itself among the listed phases, one built by analogy with a form of Rh₂CuGe.", "No lower state came from starting with parallel spins."]}, "run_times": {"relaxation_and_ground_state": ["The learned potential PET-MAD, first guess at the structure, which DFT may not use (4 atoms): 11 s on 4 vCPUs (AMD EPYC).", "Our DFT code, r²SCAN single point, 4 runs (4 atoms): from 4 s (9×9×9 k-mesh, light settings) to 6 s (9×9×9 k-mesh, spin-polarised, light settings) on 4 vCPUs (AMD EPYC), summing to 21 s.", "Our DFT code, r²SCAN relaxation, 2 runs (4 atoms, 4 steps): 7 s (9×9×9 k-mesh) and 9 s (16×16×16 k-mesh) on 4 vCPUs (AMD EPYC).", "Our DFT code, r²SCAN single point with band energies (4 atoms, 9×9×9 k-mesh, bands at 145 k-points): 7 s on 4 vCPUs (AMD EPYC).", "Our DFT code, r²SCAN single point with density of states (4 atoms, 14×14×14 k-mesh): 6 s on 4 vCPUs (AMD EPYC).", "Our DFT code, r²SCAN+SOC single point with density of states (4 atoms, 14×14×14 k-mesh): 11 s on 16 vCPUs (AMD EPYC).", "Together these used 7.0 vCPU-minutes."]}}